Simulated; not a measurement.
{"formula": "MgVF4", "space_group": "Cmmm", "property": "altermagnetism and spin splitting", "method": {"name": "r²SCAN+U (U = 1 eV on V)", "program": "dft", "known_error": "Its classing of a given order agreed with a second analysis for all 137 antiferromagnets in our tests, so it is as sure as the calculated order and structure."}, "notes": ["The remaining notes are on the crystal's structure and ground state.", "In our tests on five chlorides and bromides, the gap in r²SCAN with a U was up to 1.5 eV too narrow. We have tested no fluoride, whose gap may be several eV too narrow.", "r²SCAN+U can choose the wrong magnetic order, or give one to a crystal that really has none."], "structure": {"cell": {"a": 6.733, "b": 6.71, "c": 3.103}, "sites": [["Mg", "2a", 0, 0, 0], ["V", "2c", 0.5, 0, 0.5], ["F", "4g", 0.2931, 0, 0], ["F", "4j", 0, 0.1896, 0.5]], "relaxed_in": "r²SCAN+U (U = 1 eV on V)", "starting_structure": "a calculated one from the Alexandria database"}, "values": {"is_altermagnet": false, "largest_spin_moment_within_a_sphere_μB": 2.28}, "ground_state": {"method": "r²SCAN+U", "program": "dft", "energy_above_hull_meV_per_atom": 5, "magnetic_order": "antiferromagnetic"}, "notes_on_the_results": {"notes": ["In the calculated order, spins are opposed in all of the V–V pairs at 3.10 Å. The real crystal's pattern can be another.", "It isn't an altermagnet, since a translation takes one spin's atoms to the other's, which makes the two spins' bands the same at every k-point. None of the orders that were searched is one."]}}